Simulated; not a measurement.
{"formula": "SrPt3O4", "space_group": "Pm-3n", "property": "electric field gradients and quadrupole couplings", "method": {"name": "r²SCAN", "program": "dft", "known_error": "In our tests on 74 crystals, 83 quadrupole couplings of various elements lay typically 10% from the measured ones, and within 25% four times in five, though small ones can be far off."}, "notes": ["The gradients are for atoms at rest. Vzz is the tensor's principal value of largest size. A coupling is the size of eQVzz/h, for the isotope's tabulated quadrupole moment Q (Stone, IAEA, INDC(NDS)-0833, 2021).", "Spin–orbit coupling is left out, which can move the gradients at and beside Pt. In our tests it moved some heavy elements' by next to nothing, and Bi's in Bi₂Se₃ by over half."], "caution": "The crystal's structure or ground state is in some doubt; see the notes after the results.", "values": {"sites": {"Sr": {"Vzz_1e21_V_per_m2": 0.0}, "Pt": {"Vzz_1e21_V_per_m2": null}, "O": {"Vzz_1e21_V_per_m2": -15.6, "asymmetry": 0.0, "Vzz_axis": "along ⟨111⟩", "isotope": "17O", "quadrupole_coupling_size_MHz": 9.66, "highest_NQR_line_MHz": 2.9}}}, "structure": {"cell": {"a": 5.872}, "sites": [["Sr", "2a", 0, 0, 0], ["Pt", "6c", 0.25, 0, 0.5], ["O", "8e", 0.25, 0.25, 0.25]], "relaxed_in": "r²SCAN", "starting_structure": "a calculated one from the Materials Project"}, "ground_state": {"method": "r²SCAN", "program": "dft", "energy_above_hull_meV_per_atom": 54, "magnetic_order": "none"}, "notes_on_the_results": {"notes": ["In 10²¹ V/m², Vzz comes out as −14.4 (asymmetry 0.00) at Pt. That isn't given as a value, since it's what is left of large parts that cancel, on which our codes have disagreed.", "Among the atoms of O, Vzz lies along 4 different directions.", "By Löwdin's projections, O's p orbital along the axis of Vzz holds 1.85 electrons, and the two across it 1.53 each on average. These counts move charge from anions to cations, so they compare only between sites with like neighbours, and to about 0.03 electron. In our tests such counts followed large changes of a gradient, but not always those of about 10%.", "The remaining notes are on the crystal's structure and ground state.", "The ground state's bands, in r²SCAN, touch or overlap only slightly, and that functional can close a real gap."]}, "run_times": {"this_property": ["r²SCAN single point with electric field gradients (16 atoms, 11×11×11 k-mesh): 6 s on 16 vCPUs (Intel Xeon).", "r²SCAN single point with electric field gradients (16 atoms, 500 k-points): 11 s on 4 vCPUs (Intel Xeon).", "r²SCAN single point (16 atoms, 500 k-points): 26 s on 4 vCPUs (Intel Xeon).", "Together these used 4.1 vCPU-minutes."]}}